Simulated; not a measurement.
{"formula": "CaMg4Cu2", "space_group": "P4_2/mnm", "property": "plasma frequency and Fermi velocity", "method": {"name": "r²SCAN", "program": "The DFT code and BoltzTraP2 26.3.1", "known_error": "In our tests on 28 metals, its plasma frequencies missed the measured ones by 13% in the median and were mostly too high, most of all in the magnets Fe and FeSn, at 1.7 and 2.6 times the measured."}, "notes": ["BoltzTraP2 interpolated the bands from 1210 irreducible k-points. The sums over the Fermi surface are at 300 K, without spin–orbit coupling. The plasma frequency is Drude's, unscreened. All electrons are taken to have one mean free path λ, which isn't calculated. Correlations that make electrons heavier are left out."], "values": {"plasma_frequency_eV": 5.32, "rms_fermi_velocity_1e5_m_per_s": 7.71, "resistivity_times_mean_free_path_1e-16_ohm_m2": 14.1, "lowest_plasma_frequency_eV": 4.87, "highest_plasma_frequency_eV": 6.11, "resistivity_times_mean_free_path_along_best_axis_1e-16_ohm_m2": 11.3, "resistivity_times_mean_free_path_along_worst_axis_1e-16_ohm_m2": 16.2}, "structure": {"cell": {"a": 8.264, "c": 4.291}, "sites": [["Ca", "2a", 0, 0, 0], ["Mg", "8i", 0.1654, 0.5867, 0], ["Cu", "4f", 0.2776, 0.2776, 0]], "relaxed_in": "r²SCAN", "starting_structure": "a calculated one from the Alexandria database"}, "ground_state": {"method": "r²SCAN", "program": "dft", "energy_above_hull_meV_per_atom": 58, "magnetic_order": "none"}, "notes_on_the_results": {"notes": ["The plasma frequency is 4.87 eV in the ab plane and 6.11 along c, with a root mean square of 5.32. On their own k-mesh, these sums have 0.38 states per eV and atom at the Fermi level.", "The resistivity times λ is 16.2 × 10⁻¹⁶ Ω m² in the ab plane and 11.3 along c, with a harmonic mean of 14.1."]}, "run_times": {"this_property": ["r²SCAN single point with band energies, 10 runs (14 atoms, 160 k-points): from 8 s (bands at 40 k-points) to 31 s (bands at 462 k-points) on 16 vCPUs, summing to 3.1 min.", "BoltzTraP2, band interpolation and Boltzmann transport, 5 runs (14 atoms, 8 bands): from 8 s (40 irreducible k-points) to 15 s (1,210 irreducible k-points) on 4 vCPUs, summing to 54 s.", "Together these used 53 vCPU-minutes."]}}